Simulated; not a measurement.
{"formula": "TiCuZn", "space_group": "P-62m", "property": "optical response and colour of a metal", "method": {"name": "r²SCAN", "program": "dft", "known_error": "In our tests on 21 metals, its reflectance near 633 nm missed the measured one by 4 percentage points in the median, but by 19 to 28 in copper, TiN and AuAl₂, and in an earlier test by 38 in VN."}, "notes": ["The spectrum is that of independent particles, without local fields or spin–orbit coupling. The free electrons' damping isn't calculated, but taken as 0.1 eV. The transitions between bands are smeared by 0.1 eV, and their lifetimes, which would smooth peaks and dips, are left out.", "A reflectance is a flat surface's at normal incidence, and the colour is that of its mirror reflection in daylight. They and ε are means over polarisations. The film is free-standing and has that mean ε, and the sunlight is AM1.5G. The sphere is far smaller than the wavelength, and a value for a range is a mean over photon energy.", "r²SCAN puts the filled d bands of Cu too high, so any transitions from them begin too low, in a true metal by some tenths of an eV. These are the figures of the magnetic order that is given, and can change much with that order. The plasma energy and colour can be far off if the moments are false.", "The lowest plasmon is taken as the first energy at which ε₁ rises through zero with an ε₂ under 2, or under 5 if that zero is sharp. The strongest peak of energy loss can lie far higher. Over 8 eV ε₁ often grazes zero, so the plasmon can be many eV wide, and another zero could have counted. Its energy hasn't been tested against measurement.", "The remaining notes are on the crystal's structure and ground state.", "r²SCAN can give a metal moments that are too large, or that the real one lacks, and can choose the wrong order."], "caution": "The crystal's structure or ground state is in some doubt; see the notes after the results.", "values": {"unscreened_plasma_energy_of_free_electrons_eV": 2.83, "least_unscreened_plasma_energy_over_polarisations_eV": 1.8, "polarisation_of_plasmon_and_onset": "along c", "lowest_plasmon_eV": 14.71, "interband_onset_eV": null, "reflectance_percent": {"450 nm": 53, "550 nm": 58, "633 nm": 60, "650 nm": 60}, "permittivity_at_633_nm": {"ε1": -4.2, "ε2": 24}, "interband_ε2": {"0.5 eV": 45, "0.75 eV": 44, "1 eV": 49, "1.25 eV": 37, "1.5 eV": 32, "2 eV": 23, "3 eV": 11, "5 eV": 10}, "plasmonic_quality_−ε1/ε2_at_633_nm": 0.17, "colour_CIELAB": {"L*": 81, "a*": -1, "b*": 5, "C*": 5}, "sunlight_absorbed_by_an_opaque_piece_percent": 40, "daylight_through_a_10_nm_film_percent": 22, "width_of_hyperbolic_range_eV": 0.0, "absorption_of_a_small_sphere_in_water_um2_per_um3": {"400 to 700 nm": 17, "700 to 1350 nm": 4.0}, "mean_interband_ε2_from_800_to_2500_nm": 41}, "structure": {"cell": {"a": 7.085, "c": 2.892}, "sites": [["Ti", "3f", 0.3846, 0, 0], ["Cu", "1a", 0, 0, 0], ["Cu", "2d", "1/3", "2/3", 0.5], ["Zn", "3g", 0.7158, 0, 0.5]], "relaxed_in": "r²SCAN", "starting_structure": "a calculated one from the Alexandria database"}, "ground_state": {"method": "r²SCAN", "program": "dft", "energy_above_hull_meV_per_atom": 29, "magnetic_order": "ferromagnetic", "kind_of_order_is_decided_in_this_method": false}, "notes_on_the_results": {"notes": ["The free electrons' plasma energy is 2.83 eV (1.8 across c and 4.2 along c). The plasmon is given for light polarised along c, where the crystal conducts best. That polarisation's ε₁ first rises through zero at 0.69 eV, but with an ε₂ of 40 that is too damped to count as a plasmon. The lowest zero that is sharp, or has little loss, is the plasmon at 14.71 eV.", "Up to 8 eV, the mean ε₂ of the transitions between bands has local peaks of 55 at 0.9 eV and 8.2 at 6.6 eV. For light polarised along c, the ε₂ of the transitions between bands is already over 1 at 0.3 eV, the lowest energy that is looked at, so no onset is given. A clear window, in which it stays under 1 just above the plasmon, is looked for only where the plasmon lies under 5 eV.", "The absorption of a small sphere of it in water has no strong, clear peak between 0.5 and 5 eV, but rises to 49 μm² per μm³ by 5 eV. The sphere's plasmon needs ε₁ near −3.5 and a small ε₂.", "From 0.94 eV to 1.68 eV, ε₁ is negative for one polarisation and positive for another, and that is the widest of several such stretches. But to count as hyperbolic it has to be larger in size than ε₂ in both, and no such range is 0.05 eV wide. Within that stretch it comes nearest at 1.12 eV, where ε is 9.5 + 42i across c and −9.9 + 43i along c.", "The remaining notes are on the crystal's structure and ground state.", "The magnetic order is undecided, since the lowest states are too close to rank with confidence."]}, "run_times": {"this_property": ["r²SCAN single point with independent-particle optics (9 atoms, 960 k-points, 121 bands, k·p interpolation between the k-points, spin-polarised): 4.1 min on 4 vCPUs (Intel Xeon)."]}}